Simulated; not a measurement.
{"formula": "BaAgAsTe3", "space_group": "P2_1/m", "property": "electric field gradients and quadrupole couplings", "method": {"name": "r²SCAN+rVV10", "program": "dft", "known_error": "In our tests on 74 crystals, 83 quadrupole couplings of various elements lay typically 10% from the measured ones, and within 25% four times in five, though small ones can be far off."}, "notes": ["The gradients are for atoms at rest. Vzz is the tensor's principal value of largest size. A coupling is the size of eQVzz/h, for the isotope's tabulated quadrupole moment Q (Stone, IAEA, INDC(NDS)-0833, 2021). A site's number counts its element's sites in the structure's order.", "Spin–orbit coupling is left out, which can move the gradients at and beside Te. In our tests it moved some heavy elements' by next to nothing, and Bi's in Bi₂Se₃ by over half.", "The remaining notes are on the crystal's structure and ground state.", "r²SCAN+rVV10 puts Cu's and Ag's filled d levels too high, so such a compound's gap is typically 0.6 to 1.1 eV too narrow, and can close."], "values": {"sites": {"Ag": {"Vzz_1e21_V_per_m2": 2.31, "asymmetry": 0.41}, "Ba": {"Vzz_1e21_V_per_m2": 5.08, "asymmetry": 0.24, "isotope": "137Ba", "quadrupole_coupling_size_MHz": 29.0, "highest_NQR_line_MHz": 14.6}, "As": {"Vzz_1e21_V_per_m2": -6.25, "asymmetry": 0.67, "Vzz_axis": "towards a neighbouring Te", "isotope": "75As", "quadrupole_coupling_size_MHz": 47.0, "highest_NQR_line_MHz": 25.2}, "Te1": {"Vzz_1e21_V_per_m2": -23.0, "asymmetry": 0.8}, "Te2": {"Vzz_1e21_V_per_m2": 22.1, "asymmetry": 0.53}, "Te3": {"Vzz_1e21_V_per_m2": 15.6, "asymmetry": 0.48}}}, "structure": {"cell": {"a": 8.475, "b": 4.437, "c": 10.181, "beta": 106.82}, "sites": [["Ag", "2e", 0.0761, 0.25, 0.0918], ["Ba", "2e", 0.225, 0.25, 0.7827], ["As", "2e", 0.6803, 0.25, 0.6315], ["Te", "2e", 0.1023, 0.25, 0.3832], ["Te", "2e", 0.5459, 0.25, 0.3562], ["Te", "2e", 0.7265, 0.25, 0.95]], "relaxed_in": "r²SCAN+rVV10", "starting_structure": "a calculated one from the Alexandria database"}, "ground_state": {"method": "r²SCAN+rVV10", "program": "dft", "energy_above_hull_meV_per_atom": 66, "magnetic_order": "none"}, "notes_on_the_results": {"notes": ["By Löwdin's projections, As's p orbital along the axis of Vzz holds 1.00 electrons, and the two across it 0.95 each on average. These counts move charge from anions to cations, so they compare only between sites with like neighbours, and to about 0.03 electron. In our tests an imbalance of under 0.2 electron followed the gradient poorly."]}, "run_times": {"this_property": ["r²SCAN+rVV10 single point with electric field gradients (12 atoms, 120 k-points): 14 s on 16 vCPUs (AMD EPYC).", "r²SCAN+rVV10 single point (12 atoms, 120 k-points): 19 s on 16 vCPUs (AMD EPYC).", "Together these used 8.8 vCPU-minutes."]}}